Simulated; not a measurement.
{"series": "Wet etching of Hf(OH)₃–OAl(OH)₂(H₂O), with 3 further water molecules", "what_changes": "the etchant", "about": "These values are gathered from the members' own records, and the series may have further members that aren't given here. A pair of members is compared in the methods that have both. The methods disagree on it if two put it in opposite orders, each by more than any stated margin, and it's otherwise too close to tell if one is within that margin. Signs are counted likewise. A percentage is null where the mean size is within the margin. Agreement between methods doesn't show that they're right.", "quantities": [{"quantity": "the free-energy barrier at 25 °C, in kJ/mol, as the largest rise from the separate reactants, their complex or an intermediate", "methods_and_checks": ["Each cluster is a free molecule, whose name gives the bond that breaks after a dash, or as atoms 1 and 2 of its SMILES, and one step's rate isn't a film's etch rate. The functionals' values are def2-TZVPD single points by PySCF 2.15.1, in SMD water unless another continuum is named, on B3LYP-D4's structures, which a learned potential proposed, and with B3LYP-D4's vibrations. Any CCSD(T) is Psi4 1.11's DLPNO, with MP2's correction to the basis limit and ωB97M-V's solvation. The separate reactants are the cluster alone, and the etchant with its waters, each at 1 mol/L but for water, which is pure. Every method's barrier is along the path whose top is the lowest found by ωB97M-V, though it may start from a minimum beside that path, and every method's highest free energy is on that same path, which needn't be the lowest by the other methods. These calculations missed their check against measurements. ωB97M-V's barriers are 13 kJ/mol (17%) off on average for molecules in water, and order 49 of 53 clearly different pairs rightly, but its differences are about as far off as the measured ones are large. Against films' etch rates it's 27 kJ/mol (30%) off for Si, Ge and their compounds, and 44 (54%) too low for metals' oxides. It orders only 24 of 35 clear pairs of films rightly, and wrongly makes nitride faster than silica in dilute HF, and Ge slower than Si in H₂O₂.", "A metal starts with at most four neighbours here, fewer than it has in many solids, and so may react far more easily than its film. Its levels include its uptake of water, which is taken to be fast, so they aren't like for like with a nonmetal's. It can take up only the case's own few waters, which it shares with any second metal, so it may still have too few.", {"for": ["OH⁻", "H₃O⁺ (hydrolysis)"], "about": "Water's own path also runs in such a bath, so a barrier above water's doesn't mean that this etchant slows the step."}, {"for": ["HF with H₃O⁺", "HCl"], "about": "The etchant's parts start together, and the cost of bringing them together from a dilute bath is left out."}], "members": [{"member": "water", "note": "Hydrolysis.", "ωB97M-V": 55.0, "PBE0-D3(BJ)": 57.0, "r²SCAN-D4": 50.5, "LC-ωPBE-D3(BJ)": 58.3, "ωB97M-V in C-PCM": 66.0}, {"member": "OH⁻", "note": "Hydrolysis.", "ωB97M-V": 43.2, "PBE0-D3(BJ)": 46.6, "r²SCAN-D4": 40.2, "LC-ωPBE-D3(BJ)": 46.1, "ωB97M-V in C-PCM": 39.1}, {"member": "H₃O⁺ (hydrolysis)", "note": "Hydrolysis.", "ωB97M-V": 44.1, "PBE0-D3(BJ)": 48.9, "r²SCAN-D4": 42.7, "LC-ωPBE-D3(BJ)": 48.3, "ωB97M-V in C-PCM": 53.2}, {"member": "HF", "note": "Binding first.", "ωB97M-V": 51.7, "PBE0-D3(BJ)": 52.7, "r²SCAN-D4": 46.7, "LC-ωPBE-D3(BJ)": 54.3, "ωB97M-V in C-PCM": 60.9}, {"member": "F⁻", "note": "Binding first.", "ωB97M-V": 49.4, "PBE0-D3(BJ)": 53.0, "r²SCAN-D4": 45.1, "LC-ωPBE-D3(BJ)": 54.1, "ωB97M-V in C-PCM": 51.1}, {"member": "HF₂⁻", "note": "Binding first.", "ωB97M-V": 40.8, "PBE0-D3(BJ)": 43.3, "r²SCAN-D4": 38.8, "LC-ωPBE-D3(BJ)": 43.6, "ωB97M-V in C-PCM": 40.7}, {"member": "HF with H₃O⁺", "note": "Binding first. Its zero leaves out the coming together of HF and H₃O⁺ from a dilute bath, whose free energy is +21 kJ/mol by ωB97M-V at 1 mol/L, from three waters round each.", "ωB97M-V": 46.1, "PBE0-D3(BJ)": 46.9, "r²SCAN-D4": 46.9, "LC-ωPBE-D3(BJ)": 51.1, "ωB97M-V in C-PCM": 54.4}, {"member": "H₃PO₄", "note": "Binding first.", "ωB97M-V": 41.7, "PBE0-D3(BJ)": 39.7, "r²SCAN-D4": 34.4, "LC-ωPBE-D3(BJ)": 41.3, "ωB97M-V in C-PCM": 46.5}, {"member": "HCl", "note": "Direct. Its zero leaves out the coming together of Cl⁻ and H₃O⁺ from a dilute bath, whose free energy is +22 kJ/mol by ωB97M-V at 1 mol/L, from three waters round each.", "ωB97M-V": 51.6, "PBE0-D3(BJ)": 63.1, "r²SCAN-D4": 53.1, "LC-ωPBE-D3(BJ)": 58.6, "ωB97M-V in C-PCM": 47.4}, {"member": "H₂O₂, keeping its O–O bond", "note": "Binding first.", "ωB97M-V": 50.4, "PBE0-D3(BJ)": 39.7, "r²SCAN-D4": 45.6, "LC-ωPBE-D3(BJ)": 47.7}]}, {"quantity": "the path's highest free energy above the separate reactants at 25 °C, in kJ/mol", "methods_and_checks": ["Each cluster is a free molecule, whose name gives the bond that breaks after a dash, or as atoms 1 and 2 of its SMILES, and one step's rate isn't a film's etch rate. The functionals' values are def2-TZVPD single points by PySCF 2.15.1, in SMD water unless another continuum is named, on B3LYP-D4's structures, which a learned potential proposed, and with B3LYP-D4's vibrations. Any CCSD(T) is Psi4 1.11's DLPNO, with MP2's correction to the basis limit and ωB97M-V's solvation. The separate reactants are the cluster alone, and the etchant with its waters, each at 1 mol/L but for water, which is pure. Every method's barrier is along the path whose top is the lowest found by ωB97M-V, though it may start from a minimum beside that path, and every method's highest free energy is on that same path, which needn't be the lowest by the other methods. These calculations missed their check against measurements. ωB97M-V's barriers are 13 kJ/mol (17%) off on average for molecules in water, and order 49 of 53 clearly different pairs rightly, but its differences are about as far off as the measured ones are large. Against films' etch rates it's 27 kJ/mol (30%) off for Si, Ge and their compounds, and 44 (54%) too low for metals' oxides. It orders only 24 of 35 clear pairs of films rightly, and wrongly makes nitride faster than silica in dilute HF, and Ge slower than Si in H₂O₂.", "A metal starts with at most four neighbours here, fewer than it has in many solids, and so may react far more easily than its film. Its levels include its uptake of water, which is taken to be fast, so they aren't like for like with a nonmetal's. It can take up only the case's own few waters, which it shares with any second metal, so it may still have too few.", {"for": ["OH⁻", "H₃O⁺ (hydrolysis)"], "about": "Water's own path also runs in such a bath, so a barrier above water's doesn't mean that this etchant slows the step."}, {"for": ["HF with H₃O⁺", "HCl"], "about": "The etchant's parts start together, and the cost of bringing them together from a dilute bath is left out."}], "members": [{"member": "water", "ωB97M-V": -28.6, "PBE0-D3(BJ)": -13.0, "r²SCAN-D4": -31.0, "LC-ωPBE-D3(BJ)": -21.5, "ωB97M-V in C-PCM": -48.5}, {"member": "OH⁻", "ωB97M-V": -68.6, "PBE0-D3(BJ)": -45.5, "r²SCAN-D4": -64.6, "LC-ωPBE-D3(BJ)": -56.2, "ωB97M-V in C-PCM": -107.9}, {"member": "H₃O⁺ (hydrolysis)", "ωB97M-V": -48.7, "PBE0-D3(BJ)": -32.4, "r²SCAN-D4": -46.9, "LC-ωPBE-D3(BJ)": -42.7, "ωB97M-V in C-PCM": -68.7}, {"member": "HF", "ωB97M-V": -43.6, "PBE0-D3(BJ)": -27.0, "r²SCAN-D4": -45.2, "LC-ωPBE-D3(BJ)": -39.4, "ωB97M-V in C-PCM": -65.1}, {"member": "F⁻", "ωB97M-V": -31.4, "PBE0-D3(BJ)": -14.8, "r²SCAN-D4": -34.1, "LC-ωPBE-D3(BJ)": -21.7}, {"member": "HF₂⁻", "ωB97M-V": -34.1, "PBE0-D3(BJ)": -18.6, "r²SCAN-D4": -38.6, "LC-ωPBE-D3(BJ)": -24.4, "ωB97M-V in C-PCM": -67.6}, {"member": "HF with H₃O⁺", "ωB97M-V": -81.8, "PBE0-D3(BJ)": -51.2, "r²SCAN-D4": -71.1, "LC-ωPBE-D3(BJ)": -71.7, "ωB97M-V in C-PCM": -108.0}, {"member": "H₃PO₄", "ωB97M-V": -67.7, "PBE0-D3(BJ)": -56.4, "r²SCAN-D4": -71.0, "LC-ωPBE-D3(BJ)": -66.0, "ωB97M-V in C-PCM": -86.0}, {"member": "HCl", "ωB97M-V": -58.7, "PBE0-D3(BJ)": -30.6, "r²SCAN-D4": -47.2, "LC-ωPBE-D3(BJ)": -49.4, "ωB97M-V in C-PCM": -92.7}, {"member": "H₂O₂, keeping its O–O bond", "ωB97M-V": -38.7, "PBE0-D3(BJ)": -37.5, "r²SCAN-D4": -54.8, "LC-ωPBE-D3(BJ)": -34.5}]}, {"quantity": "the free energy of the whole reaction with the neutral reagent, between separate molecules with no explicit water at 25 °C, in kJ/mol", "methods_and_checks": ["Each cluster is a free molecule, whose name gives the bond that breaks after a dash, or as atoms 1 and 2 of its SMILES, and one step's rate isn't a film's etch rate. The functionals' values are def2-TZVPD single points by PySCF 2.15.1, in SMD water unless another continuum is named, on B3LYP-D4's structures, which a learned potential proposed, and with B3LYP-D4's vibrations. Any CCSD(T) is Psi4 1.11's DLPNO, with MP2's correction to the basis limit and ωB97M-V's solvation. The separate reactants are the cluster alone, and the etchant with its waters, each at 1 mol/L but for water, which is pure.", "Against eight measured equilibria, ωB97M-V's net reactions are 28 kJ/mol (109%) too favourable for the four in which HF replaces a borate's OH, and 6 (47%) off on average for the rest.", {"for": ["HF"], "about": "Against the NBS tables (Wagman et al., J. Phys. Chem. Ref. Data 11, Suppl. 2, 1982), ωB97M-V in SMD hydrates a lone HF 14 kJ/mol (43%) too weakly, and a water 4 kJ/mol (16%) too strongly, which by itself makes the side with HF too high."}], "members": [{"member": "water", "ωB97M-V": 12.1, "PBE0-D3(BJ)": 16.4, "r²SCAN-D4": 16.1, "LC-ωPBE-D3(BJ)": 14.0, "CCSD(T)": 16.6, "ωB97M-V in C-PCM": 16.5}, {"member": "HF", "ωB97M-V": -42.3, "PBE0-D3(BJ)": -37.2, "r²SCAN-D4": -40.4, "LC-ωPBE-D3(BJ)": -43.0, "CCSD(T)": -36.8, "ωB97M-V in C-PCM": -32.0}, {"member": "H₃PO₄", "ωB97M-V": -13.1, "PBE0-D3(BJ)": -10.7, "r²SCAN-D4": -8.2, "LC-ωPBE-D3(BJ)": -14.5, "CCSD(T)": -10.8, "ωB97M-V in C-PCM": 5.0}, {"member": "HCl", "ωB97M-V": -29.5, "PBE0-D3(BJ)": -29.5, "r²SCAN-D4": -27.3, "LC-ωPBE-D3(BJ)": -26.3, "CCSD(T)": -25.2, "ωB97M-V in C-PCM": -24.8}, {"member": "H₂O₂, keeping its O–O bond", "ωB97M-V": 10.3, "PBE0-D3(BJ)": 17.6, "r²SCAN-D4": 9.5, "LC-ωPBE-D3(BJ)": 16.6, "CCSD(T)": 9.6, "ωB97M-V in C-PCM": 12.5}], "agreement": {"margin": 4.0, "all methods": {"on_each_member's_sign": {"agree": 4, "disagree": 1}, "on_each_pair's_order": {"agree": 9, "disagree": 0, "too_close_to_tell": 1}}, "PBE0-D3(BJ) against ωB97M-V": {"on_each_member's_sign": {"agree": 5, "disagree": 0}, "on_each_pair's_order": {"agree": 9, "disagree": 0, "too_close_to_tell": 1}, "mean_difference": 3.82, "mean_absolute_difference_as_percent_of_the_mean_size": 17.8, "mean_absolute_difference_in_changes_between_members_as_percent_of_their_mean_size": 11.6}, "r²SCAN-D4 against ωB97M-V": {"on_each_member's_sign": {"agree": 5, "disagree": 0}, "on_each_pair's_order": {"agree": 9, "disagree": 0, "too_close_to_tell": 1}, "mean_difference": 2.44, "mean_absolute_difference_as_percent_of_the_mean_size": 12.9, "mean_absolute_difference_in_changes_between_members_as_percent_of_their_mean_size": 9.1}, "LC-ωPBE-D3(BJ) against ωB97M-V": {"on_each_member's_sign": {"agree": 5, "disagree": 0}, "on_each_pair's_order": {"agree": 9, "disagree": 0, "too_close_to_tell": 1}, "mean_difference": 1.86, "mean_absolute_difference_as_percent_of_the_mean_size": 12.6, "mean_absolute_difference_in_changes_between_members_as_percent_of_their_mean_size": 13.0}, "CCSD(T) against ωB97M-V": {"on_each_member's_sign": {"agree": 5, "disagree": 0}, "on_each_pair's_order": {"agree": 9, "disagree": 0, "too_close_to_tell": 1}, "mean_difference": 3.18, "mean_absolute_difference_as_percent_of_the_mean_size": 16.1, "mean_absolute_difference_in_changes_between_members_as_percent_of_their_mean_size": 9.8}, "ωB97M-V in C-PCM against ωB97M-V": {"on_each_member's_sign": {"agree": 4, "disagree": 1}, "on_each_pair's_order": {"agree": 9, "disagree": 0, "too_close_to_tell": 1}, "mean_difference": 7.94, "mean_absolute_difference_as_percent_of_the_mean_size": 37.0, "mean_absolute_difference_in_changes_between_members_as_percent_of_their_mean_size": 25.4}}}]}